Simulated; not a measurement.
{"formula": "K3MnH5", "space_group": "I4/mcm", "property": "band gap", "method": {"name": "HSE06, without phonons or spin–orbit coupling", "program": "dft", "known_error": "In our tests on 44 magnetic insulators of 3d metals, HSE06 missed the measured gap, mostly an edge of absorption, by 0.7 eV on average, and was usually too wide."}, "notes": ["Excitations within a partly filled d shell can absorb light far below this gap.", "The remaining notes are on the crystal's structure and ground state.", "r²SCAN can choose the wrong magnetic order, or give one to a crystal that really has none."], "structure": {"cell": {"a": 7.532, "c": 11.615}, "sites": [["K", "4a", 0, 0, 0.25], ["K", "8h", 0.182, 0.682, 0], ["Mn", "4b", 0, 0.5, 0.25], ["H", "4c", 0, 0, 0], ["H", "16l", 0.1297, 0.6297, 0.3434]], "relaxed_in": "r²SCAN", "starting_structure": "a calculated one from the Materials Project"}, "values": {"band_gap_eV": 4.16, "gap_type": "direct", "valence_top_at": "Γ", "conduction_bottom_at": "Γ", "least_direct_gap_eV": 4.16}, "ground_state": {"method": "r²SCAN", "program": "dft", "energy_above_hull_meV_per_atom": 0, "band_gap_eV": 3.0, "magnetic_order": "antiferromagnetic"}, "run_times": {"this_property": ["HSE06 single point with band energies (18 atoms, 3×3×3 k-mesh, bands at 6 k-points, spin-polarised): 57 s on 16 vCPUs (AMD EPYC)."]}}